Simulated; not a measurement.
{"material": "amorphous Al₂SiO₅", "defect": "interstitial Li", "method": "These results are calculated by density functional theory, in the hybrid HSE06 unless a key names another functional. The film is modelled by 6 periodic cells, with no surface, which were chosen from 8 for a low energy, a wide gap and few dangling bonds. First the learned potential PET-MAD-S 1.6 quenched them from the melt at about 70 K/ps, with springs to keep hot anions from pairing. r²SCAN then aged each by keeping whichever of over 100 local disturbances lowered it, and r²SCAN+rVV10 relaxed it to zero stress. Plain r²SCAN then relaxed its atoms once more. Each site is a random hollow of a cell. The film only relaxes about the defect, and isn't melted or annealed with it, so an impurity that was there during growth may be bonded otherwise. The search can move the defect by a bond or more, and to another place at each charge. Our plane-wave PAW DFT code relaxed each charge at fixed volume and spin, first in r²SCAN (500 eV) from distorted starts and from the neighbouring charges' structures, and then in HSE06 (450 eV) from the best of those, at the k-point (¼, ¼, ¼), with Γ too for the band edges. Spin–orbit coupling and zero-point motion are left out. Charged cells have Kumagai and Oba's correction, and vertical levels that of Gake et al., both in our own code, with the film's dielectric constants from perturbation theory in r²SCAN, at Γ in one to three of its cells.", "known_error": "In our tests, mostly on vacancies, H and main-group guests in oxides and nitrides, a site's thermodynamic level in HSE06 moved by 0.05 eV in VASP at the same structures (root mean square), by 0.2 in a cell four times as large, and by 0.2 with 60% more starts, which moved a mean of six sites by 0.1. Most hardly moved, and a few by 1 eV or more. Those starts moved HSE06's vertical levels by 0.4 eV, and formation energies in both HSE06 and r²SCAN by 0.2, apart from two sites in Si₃N₄. Where we compared them, HSE06's gaps of such cells lay from about 1.5 eV under measured ones (SiO₂ and AlN) to about 1 over (Nb₂O₅), so whether a level near an edge is in a real film's gap isn't settled.", "check_against_measurements": "In HSE06, eleven vertical levels in amorphous oxides were 0.9 eV from measured absorption, photoemission and detrapping energies (root mean square), which misses our bar of 0.6, though an absorption also has the attraction that these leave out. The error in a change was 1.2 eV, against 2.1 for predicting none. HSE06's thermodynamic levels in two silicate glasses failed against redox potentials in melts: under 80% of pairs were in order, and changes were worse than predicting none. A melt compensates each charge and these cells don't, and the errors follow the defect's charge, by about 1 eV for each unit.", "warnings": ["Some of these results are doubtful; see the notes after them."], "definitions": "A level is the Fermi level at which two relaxed charges are equal in energy, whatever barrier lies between them. A vertical level keeps the atoms of its first charge, and has no attraction between electron and hole. Each method's edges are its own highest filled and lowest empty levels of the same cell with nothing added. They can be tail states, and they and the film's own traps can lie on the miscoordinated atoms that a fast quench leaves. U is the level at which a charge gains an electron less that at which it loses one. It is given only at sites where every carrier is on or beside the defect, and the spin on the Li changes in both steps with no bond between anions made or broken, so its mean needn't be the difference of the mean levels. A carrier counts as spread if under about half of it lies in a sphere of 15 atoms' volume. So small a cell can't hold a shallow, hydrogen-like state. A state with no unpaired electron is spin-restricted. Each method has its own state of each charge, which is the lowest that it found, except that one with a spread carrier has to be 0.7 eV lower to count, and one with a carrier trapped elsewhere 0.5 eV. Charges that weren't tried can be lower, as the film itself can trap further carriers. A bond is any contact within 0.45 Å of the covalent radii's sum that no third atom bridges at over 80°. Formation energies have the Fermi level at the method's own valence edge, and exchange atoms with bcc Li. They leave out what the glass itself gained, where undoing the defect shows a gain. If the Li held all the change, its formal valence would be the charge. An atom's spin or share is that in its Voronoi cell.", "charges_tried": ["+1", "0"], "site": "2 of 6", "place_angstrom": [11.01, 9.45, 2.01], "the_host_cells_atoms_by_number_of_bonds_in_r2scan": {"Al": {"4": 16, "5": 11, "6": 1}, "O": {"2": 30, "3": 38, "4": 2}, "Si": {"4": 13, "5": 1}}, "structure_before_relaxing_made_from_the_r2scan_host": {"lattice_angstrom": [[11.079, -0.088, 0.298], [-0.092, 10.997, 0.283], [0.301, 0.283, 11.0]], "positions_angstrom": {"Al1": [8.32, 9.48, 2.45], "Al2": [10.05, 2.22, 4.57], "Al3": [3.9, 4.94, 5.6], "Al4": [10.62, 6.99, 7.63], "Al5": [1.14, 9.15, 8.44], "Al6": [11.02, 3.93, 8.86], "Al7": [6.73, 7.76, 1.26], "Al8": [3.5, 9.99, 9.4], "Al9": [7.45, 3.25, 11.13], "Al10": [9.58, 10.1, 8.43], "Al11": [2.56, 9.08, 6.22], "Al12": [9.04, 7.84, 9.87], "Al13": [9.25, 2.22, 7.67], "Al14": [9.83, 6.77, 1.88], "Al15": [8.51, 3.86, 2.86], "Al16": [9.54, 1.32, 1.43], "Al17": [9.08, 5.54, 4.96], "Al18": [2.67, 10.23, 3.21], "Al19": [0.98, 4.23, 3.86], "Al20": [1.66, 1.98, 1.41], "Al21": [7.14, 1.62, 5.82], "Al22": [6.53, 9.28, 9.59], "Al23": [8.64, 0.31, 10.36], "Al24": [6.57, 4.61, 5.22], "Al25": [4.54, 7.04, 9.1], "Al26": [0.09, 7.11, 4.33], "Al27": [6.05, 2.32, 2.96], "Al28": [8.04, 5.15, 8.1], "O29": [1.95, 9.27, 10.18], "O30": [0.46, 5.68, 8.0], "O31": [9.19, 2.15, 3.0], "O32": [6.58, 2.79, 4.61], "O33": [3.12, 4.11, 4.31], "O34": [7.68, 5.02, 3.88], "O35": [10.85, 0.31, 4.79], "O36": [7.87, 5.13, 6.3], "O37": [8.77, 2.04, 11.02], "O38": [8.8, 9.84, 4.04], "O39": [9.01, 0.75, 8.56], "O40": [4.33, 9.93, 3.52], "O41": [2.69, 5.3, 6.7], "O42": [7.09, 3.27, 1.89], "O43": [9.29, 3.86, 8.23], "O44": [2.78, 7.23, 0.8], "O45": [4.39, 2.6, 2.6], "O46": [6.68, 2.18, 7.42], "O47": [2.12, 1.47, 8.75], "O48": [9.19, 9.67, 6.52], "O49": [2.08, 0.93, 2.95], "O50": [10.76, 4.17, 10.54], "O51": [5.41, 6.93, 7.6], "O52": [6.47, 0.67, 2.85], "O53": [2.1, 10.29, 4.94], "O54": [2.97, 2.56, 10.99], "O55": [4.42, 0.45, 9.49], "O56": [5.19, 3.97, 6.36], "O57": [4.92, 6.14, 10.51], "O58": [1.19, 8.13, 6.9], "O59": [0.13, 1.49, 0.96], "O60": [1.9, 1.23, 6.1], "O61": [2.02, 9.55, 1.78], "O62": [4.74, 0.02, 0.97], "O63": [0.26, 10.78, 8.01], "O64": [2.81, 6.72, 8.91], "O65": [0.75, 2.51, 4.41], "O66": [9.88, 6.75, 10.98], "O67": [11.14, 8.75, 4.73], "O68": [10.19, 6.49, 6.04], "O69": [4.82, 8.81, 9.49], "O70": [8.16, 4.76, 10.61], "O71": [8.91, 10.67, 1.36], "O72": [9.78, 6.63, 3.64], "O73": [10.52, 8.4, 8.78], "O74": [4.28, 3.05, 8.61], "O75": [5.27, 7.12, 1.75], "O76": [6.09, 2.35, 10.58], "O77": [10.08, 4.07, 4.4], "O78": [3.99, 8.23, 5.79], "O79": [9.46, 4.86, 1.74], "O80": [6.57, 9.38, 2.09], "O81": [3.86, 5.07, 1.9], "O82": [1.8, 3.55, 2.3], "O83": [0.22, 7.73, 1.23], "O84": [6.73, 8.28, 5.76], "O85": [7.4, 9.39, 8.09], "O86": [1.94, 4.03, 8.9], "O87": [8.38, 7.82, 1.85], "O88": [5.28, 6.05, 5.12], "O89": [7.28, 7.98, 10.51], "O90": [6.83, 10.92, 5.97], "O91": [6.76, 10.86, 10.44], "O92": [8.91, 6.65, 8.48], "O93": [9.09, 9.67, 10.1], "O94": [6.51, 4.49, 8.61], "O95": [1.26, 5.91, 4.01], "O96": [2.74, 9.84, 7.84], "O97": [8.93, 1.95, 5.95], "O98": [11.11, 2.34, 7.89], "Si99": [5.34, 7.43, 6.08], "Si100": [1.15, 1.21, 7.51], "Si101": [1.43, 0.9, 4.54], "Si102": [9.64, 5.13, 11.1], "Si103": [5.55, 0.85, 10.54], "Si104": [7.43, 9.55, 6.48], "Si105": [10.03, 9.82, 5.03], "Si106": [1.62, 8.35, 0.8], "Si107": [2.1, 5.53, 8.14], "Si108": [5.66, 3.39, 7.85], "Si109": [2.92, 2.74, 9.41], "Si110": [3.39, 3.83, 2.73], "Si111": [5.46, 10.49, 2.56], "Si112": [4.12, 6.33, 0.95], "Li113": [11.01, 9.45, 2.01]}}, "gap_in_hse06_ev": 5.74, "gap_in_r2scan_ev": 4.62, "levels": [{"charges": "+1/0", "above_valence_edge_in_hse06_ev": 5.57, "below_conduction_edge_in_hse06_ev": 0.18, "above_valence_edge_in_r2scan_ev": 4.68, "notes_on_hse06": ["Here a carrier lies mainly on the film's atoms beyond the defect's first neighbours at charge 0, in a trap that the film has anyway or that the defect made."]}], "states_in_hse06": [{"charge": "+1", "unpaired_electrons": 0, "lowest_of_the_charges_tried_at_fermi_levels": "below 5.57 eV", "formation_energy_in_r2scan_ev": -4.29, "correction_included_in_hse06_ev": 0.34, "bonds_of_the_added_Li": "O at 1.86, O at 1.95, O at 2.11 Å", "unpaired_electrons_tried_in_either_method": [0], "starts": {"HSE06": 1, "r²SCAN": 8}, "largest_force_ev_per_angstrom": 0.03, "relaxed_positions_of_atoms_that_moved_over_0.15_angstrom": {"O40": [4.23, 9.77, 3.33], "O44": [2.98, 7.47, 0.89], "O52": [6.32, 0.62, 2.9], "O59": [0.16, 1.34, 1.0], "O61": [1.76, 9.67, 1.71], "O71": [9.08, 10.64, 1.41], "O75": [5.43, 6.97, 1.8], "O81": [3.7, 5.16, 1.89], "Li113": [11.17, 10.4, 1.4]}}, {"charge": "0", "unpaired_electrons": 1, "carriers": "some trapped elsewhere in the film", "lowest_of_the_charges_tried_at_fermi_levels": "above 5.57 eV", "formation_energy_in_r2scan_ev": 0.4, "bonds_of_the_added_Li": "O at 1.96, O at 1.96, O at 2.12 Å", "atoms_with_most_spin": [{"atom": "Al8", "spin": 0.51, "from_the_added_atom_angstrom": 3.1, "bonds": "O at 1.74, O at 1.78, O at 1.82 Å"}, {"atom": "Li113", "spin": 0.1}], "other_minima": [{"uncorrected_energy_over_this_in_hse06_ev": 0.19, "unpaired_electrons": 1, "carriers": "some spread over the cell"}], "unpaired_electrons_tried_in_either_method": [1], "starts": {"HSE06": 3, "r²SCAN": 13}, "largest_force_ev_per_angstrom": 0.027, "relaxed_positions_of_atoms_that_moved_over_0.15_angstrom": {"Al8": [3.64, 10.2, 9.39], "Al18": [2.48, 10.15, 3.15], "O29": [1.26, 9.04, 10.32], "O31": [9.35, 2.11, 2.95], "O40": [4.14, 9.77, 3.19], "O44": [2.85, 7.46, 0.78], "O45": [4.4, 2.75, 2.52], "O52": [6.23, 0.61, 2.86], "O55": [4.77, 0.59, 9.12], "O59": [0.28, 1.27, 0.83], "O61": [1.64, 9.6, 1.72], "O62": [4.73, 0.06, 0.75], "O73": [10.41, 8.42, 8.66], "O76": [6.23, 2.38, 10.53], "O81": [3.62, 5.19, 1.83], "O83": [0.3, 7.4, 1.55], "Si103": [5.69, 0.9, 10.38], "Si106": [1.44, 8.24, 0.81], "Si111": [5.32, 10.46, 2.4], "Li113": [12.0, 10.58, 0.55]}}], "notes_on_the_results": {"warnings": ["HSE06 often shares a hole between two O in silica, as at five of our six sites of Al there, where spin resonance finds it on one."]}}